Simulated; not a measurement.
{"material": "amorphous Al₀.₉Ga₀.₁O₀.₉₁N₀.₃₉ on GaN", "family": "amorphous insulators on GaN and silicon carbide", "design": {"channel": "GaN", "host": "Al", "guest": "Ga", "share": 0.1, "nitrogen": 0.3}, "what": "one periodic stack of amorphous Al₀.₉Ga₀.₁O₀.₉₁N₀.₃₉ and GaN(0001), with two interfaces", "formula": "Al54Ga126H18N146O60", "method": "Quenched from the melt with the learned potential PET-MAD, and partly relaxed in r²SCAN with the channel's inner planes held. The barriers use this stack's line-up, HSE06 edges for the channel, and dielectric-dependent PBE0 edges for the vibrating glass. The channel is two mirrored halves, whose backs are capped with hydrogen and face each other across a gap.", "check_against_measurements": {"summary": "Barriers for holes were compared with 18 photoemission values from three groups, mostly of simple oxides on GaN. A change of insulator within one group's values was 0.63 eV off, against 1.03 eV for predicting no change, but among the metal oxides alone it was hardly better than predicting no change. Barriers for electrons failed the same check (1.6 eV off, no better than no change), and oxynitrides, the interface's own dipole and the other properties are unchecked.", "properties": {"barrier for holes": {"bar": "missed, with an error in a change of 0.63 eV, where 0.5 was allowed and predicting no change gives 1.03", "least_change_taken_as_resolved": "0.65 eV"}}, "failed": {"barrier for electrons": "an error in a change of 1.63 eV, against a bar of 0.50 and 1.60 for predicting no change"}}, "known_limit": "Against 12 measured cases on GaN and SiC, ten of this method's conduction edges were within about 0.8 eV, as often high as low. MgO's was about 3 eV too low, and that of an oxide of Al and Ti 1.5 eV too high. So a change in the barrier for electrons between insulators was no better than predicting none.", "caveats": ["By our own rule, a cell is partly crystallised if its cations' strongest Bragg peak is over half a perfect crystal's. Glassy ones have 0.15 to 0.4 of it, and some lie between.", "The hybrid's gaps of these glasses can miss those of real films by about 2 eV either way. Silica's is 9.9 eV against a measured 8.9 (Afanas'ev and Stesmans, 2000), and MgO's barriers on GaN are 2.3 eV for holes and 0.1 for electrons, against a measured 1.2 and 2.8 (Supardan and colleagues, 2019)."], "against_photoemission": "This very pair wasn't compared. In the check's Al₂O₃ on GaN, the insulator's conduction edge over the channel's valence edge is 0.13 eV above the median of 3 series of measurements (whose values span 0.8 eV), and the barrier for holes is within 0.1 eV of the median of 2 series of measurements (whose values span 0.8 eV). Nitrogen moves the valence edge, and this design may miss by another amount.", "quench_ps": 13.8, "partly_crystallised": false, "strongest_bragg_peak_of_the_cations": 0.246, "barriers_ev": {"electrons": 1.807, "holes": 0.158}, "r2scan_gap_at_one_k_point_ev": 1.135, "largest_force_left_ev_angstrom": 0.063, "structure_from_learned_potential": {"lattice_angstrom": [[9.567, 5.524, 0.0], [-9.567, 5.524, 0.0], [0.0, 0.0, 46.351]], "sites_fractional": [["Ga", 0.002, 0.503, 0.6064], ["Ga", 0.168, 0.8365, 0.6036], ["Ga", 0.9965, 0.0022, 0.6051], ["Ga", 0.1649, 0.3332, 0.6058], ["Ga", 0.3347, 0.6671, 0.602], ["Ga", 0.3261, 0.1636, 0.6047], ["Ga", 0.4938, 0.4948, 0.6043], ["Ga", 0.6648, 0.8364, 0.6031], ["Ga", 0.498, 0.9998, 0.6048], ["Ga", 0.6586, 0.3314, 0.6041], ["Ga", 0.8258, 0.666, 0.609], ["Ga", 0.8278, 0.1667, 0.6034], ["N", 0.1644, 0.6661, 0.591], ["N", 0.3323, 0.0009, 0.5901], ["N", 0.1611, 0.1659, 0.5908], ["N", 0.331, 0.4985, 0.5908], ["N", 0.4986, 0.8349, 0.5895], ["N", 0.4936, 0.3311, 0.5904], ["N", 0.6636, 0.6644, 0.592], ["N", 0.833, 0.0015, 0.5902], ["N", 0.6626, 0.1682, 0.5902], ["N", 0.8321, 0.5023, 0.5944], ["N", 0.994, 0.8307, 0.5937], ["N", 0.9978, 0.3359, 0.5923], ["Ga", 0.166, 0.6664, 0.5489], ["Ga", 0.3339, 0.0006, 0.5487], ["Ga", 0.1661, 0.1666, 0.5492], ["Ga", 0.3332, 0.4992, 0.5488], ["Ga", 0.5002, 0.8342, 0.5482], ["Ga", 0.4989, 0.3327, 0.5488], ["Ga", 0.6667, 0.6661, 0.5496], ["Ga", 0.8337, 0.0003, 0.5486], ["Ga", 0.6658, 0.1665, 0.5487], ["Ga", 0.8335, 0.5009, 0.5503], ["Ga", 0.9985, 0.8327, 0.5501], ["Ga", 0.0002, 0.334, 0.5496], ["N", 0.0, 0.5, 0.5355], ["N", 0.1667, 0.8333, 0.5355], ["N", 0.0, 0.0, 0.5355], ["N", 0.1667, 0.3333, 0.5355], ["N", 0.3333, 0.6667, 0.5355], ["N", 0.3333, 0.1667, 0.5355], ["N", 0.5, 0.5, 0.5355], ["N", 0.6667, 0.8333, 0.5355], ["N", 0.5, 0.0, 0.5355], ["N", 0.6667, 0.3333, 0.5355], ["N", 0.8333, 0.6667, 0.5355], ["N", 0.8333, 0.1667, 0.5355], ["Ga", 0.0, 0.5, 0.4933], ["Ga", 0.1667, 0.8333, 0.4933], ["Ga", 0.0, 0.0, 0.4933], ["Ga", 0.1667, 0.3333, 0.4933], ["Ga", 0.3333, 0.6667, 0.4933], ["Ga", 0.3333, 0.1667, 0.4933], ["Ga", 0.5, 0.5, 0.4933], ["Ga", 0.6667, 0.8333, 0.4933], ["Ga", 0.5, 0.0, 0.4933], ["Ga", 0.6667, 0.3333, 0.4933], ["Ga", 0.8333, 0.6667, 0.4933], ["Ga", 0.8333, 0.1667, 0.4933], ["N", 0.1667, 0.6667, 0.4795], ["N", 0.3333, 1.0, 0.4795], ["N", 0.1667, 0.1667, 0.4795], ["N", 0.3333, 0.5, 0.4795], ["N", 0.5, 0.8333, 0.4795], ["N", 0.5, 0.3333, 0.4795], ["N", 0.6667, 0.6667, 0.4795], ["N", 0.8333, 1.0, 0.4795], ["N", 0.6667, 0.1667, 0.4795], ["N", 0.8333, 0.5, 0.4795], ["N", 0.0, 0.8333, 0.4795], ["N", 1.0, 0.3333, 0.4795], ["Ga", 0.1667, 0.6667, 0.4372], ["Ga", 0.3333, 1.0, 0.4372], ["Ga", 0.1667, 0.1667, 0.4372], ["Ga", 0.3333, 0.5, 0.4372], ["Ga", 0.5, 0.8333, 0.4372], ["Ga", 0.5, 0.3333, 0.4372], ["Ga", 0.6667, 0.6667, 0.4372], ["Ga", 0.8333, 1.0, 0.4372], ["Ga", 0.6667, 0.1667, 0.4372], ["Ga", 0.8333, 0.5, 0.4372], ["Ga", 0.0, 0.8333, 0.4372], ["Ga", 1.0, 0.3333, 0.4372], ["N", 0.0, 0.5, 0.4234], ["N", 0.1667, 0.8333, 0.4234], ["N", 0.0, 0.0, 0.4234], ["N", 0.1667, 0.3333, 0.4234], ["N", 0.3333, 0.6667, 0.4234], ["N", 0.3333, 0.1667, 0.4234], ["N", 0.5, 0.5, 0.4234], ["N", 0.6667, 0.8333, 0.4234], ["N", 0.5, 0.0, 0.4234], ["N", 0.6667, 0.3333, 0.4234], ["N", 0.8333, 0.6667, 0.4234], ["N", 0.8333, 0.1667, 0.4234], ["Ga", 0.0, 0.5, 0.3812], ["Ga", 0.1667, 0.8333, 0.3812], ["Ga", 0.0, 0.0, 0.3812], ["Ga", 0.1667, 0.3333, 0.3812], ["Ga", 0.3333, 0.6667, 0.3812], ["Ga", 0.3333, 0.1667, 0.3812], ["Ga", 0.5, 0.5, 0.3812], ["Ga", 0.6667, 0.8333, 0.3812], ["Ga", 0.5, 0.0, 0.3812], ["Ga", 0.6667, 0.3333, 0.3812], ["Ga", 0.8333, 0.6667, 0.3812], ["Ga", 0.8333, 0.1667, 0.3812], ["N", 0.1667, 0.6667, 0.3674], ["N", 0.3333, 1.0, 0.3674], ["N", 0.1667, 0.1667, 0.3674], ["N", 0.3333, 0.5, 0.3674], ["N", 0.5, 0.8333, 0.3674], ["N", 0.5, 0.3333, 0.3674], ["N", 0.6667, 0.6667, 0.3674], ["N", 0.8333, 1.0, 0.3674], ["N", 0.6667, 0.1667, 0.3674], ["N", 0.8333, 0.5, 0.3674], ["N", 0.0, 0.8333, 0.3674], ["N", 1.0, 0.3333, 0.3674], ["H", 0.3333, 1.0, 0.3454], ["H", 0.1667, 0.1667, 0.3454], ["H", 0.3333, 0.5, 0.3454], ["H", 0.5, 0.8333, 0.3454], ["H", 0.6667, 0.6667, 0.3454], ["H", 0.6667, 0.1667, 0.3454], ["H", 0.8333, 0.5, 0.3454], ["H", 0.0, 0.8333, 0.3454], ["H", 1.0, 0.3333, 0.3454], ["Ga", 0.9985, 0.5005, 0.0001], ["Ga", 0.1712, 0.8372, 0.0018], ["Ga", 0.0067, 0.0029, 0.0001], ["Ga", 0.1688, 0.334, 0.001], ["Ga", 0.3338, 0.666, 0.0017], ["Ga", 0.341, 0.1706, 0.0027], ["Ga", 0.5061, 0.5009, 0.0004], ["Ga", 0.673, 0.8348, 0.0006], ["Ga", 0.5063, 0.9997, 0.0002], ["Ga", 0.6723, 0.3344, 0.0007], ["Ga", 0.8368, 0.6684, 0.9997], ["Ga", 0.8376, 0.1665, 0.9992], ["N", 0.1666, 0.6675, 0.0142], ["N", 0.341, 0.0013, 0.0144], ["N", 0.172, 0.1702, 0.0143], ["N", 0.3356, 0.5004, 0.0136], ["N", 0.5033, 0.8317, 0.0136], ["N", 0.5072, 0.3339, 0.0153], ["N", 0.6706, 0.6694, 0.0142], ["N", 0.8391, 0.0024, 0.0142], ["N", 0.6706, 0.1656, 0.0135], ["N", 0.8348, 0.5013, 0.0144], ["N", 0.0064, 0.8379, 0.0148], ["N", 0.0013, 0.3344, 0.0141], ["Ga", 0.166, 0.6665, 0.0563], ["Ga", 0.3346, 0.0, 0.0565], ["Ga", 0.1668, 0.1668, 0.0564], ["Ga", 0.3338, 0.4997, 0.0561], ["Ga", 0.5009, 0.8332, 0.0562], ["Ga", 0.5015, 0.3337, 0.0567], ["Ga", 0.6675, 0.6671, 0.056], ["Ga", 0.8343, 0.0006, 0.056], ["Ga", 0.6674, 0.1667, 0.0559], ["Ga", 0.8335, 0.5005, 0.0562], ["Ga", 0.0005, 0.8339, 0.0563], ["Ga", 0.9997, 0.3333, 0.056], ["N", 0.0, 0.5, 0.0698], ["N", 0.1667, 0.8333, 0.0698], ["N", 0.0, 0.0, 0.0698], ["N", 0.1667, 0.3333, 0.0698], ["N", 0.3333, 0.6667, 0.0698], ["N", 0.3333, 0.1667, 0.0698], ["N", 0.5, 0.5, 0.0698], ["N", 0.6667, 0.8333, 0.0698], ["N", 0.5, 0.0, 0.0698], ["N", 0.6667, 0.3333, 0.0698], ["N", 0.8333, 0.6667, 0.0698], ["N", 0.8333, 0.1667, 0.0698], ["Ga", 0.0, 0.5, 0.1121], ["Ga", 0.1667, 0.8333, 0.1121], ["Ga", 0.0, 0.0, 0.1121], ["Ga", 0.1667, 0.3333, 0.1121], ["Ga", 0.3333, 0.6667, 0.1121], ["Ga", 0.3333, 0.1667, 0.1121], ["Ga", 0.5, 0.5, 0.1121], ["Ga", 0.6667, 0.8333, 0.1121], ["Ga", 0.5, 0.0, 0.1121], ["Ga", 0.6667, 0.3333, 0.1121], ["Ga", 0.8333, 0.6667, 0.1121], ["Ga", 0.8333, 0.1667, 0.1121], ["N", 0.1667, 0.6667, 0.1259], ["N", 0.3333, 1.0, 0.1259], ["N", 0.1667, 0.1667, 0.1259], ["N", 0.3333, 0.5, 0.1259], ["N", 0.5, 0.8333, 0.1259], ["N", 0.5, 0.3333, 0.1259], ["N", 0.6667, 0.6667, 0.1259], ["N", 0.8333, 1.0, 0.1259], ["N", 0.6667, 0.1667, 0.1259], ["N", 0.8333, 0.5, 0.1259], ["N", 0.0, 0.8333, 0.1259], ["N", 1.0, 0.3333, 0.1259], ["Ga", 0.1667, 0.6667, 0.1681], ["Ga", 0.3333, 1.0, 0.1681], ["Ga", 0.1667, 0.1667, 0.1681], ["Ga", 0.3333, 0.5, 0.1681], ["Ga", 0.5, 0.8333, 0.1681], ["Ga", 0.5, 0.3333, 0.1681], ["Ga", 0.6667, 0.6667, 0.1681], ["Ga", 0.8333, 1.0, 0.1681], ["Ga", 0.6667, 0.1667, 0.1681], ["Ga", 0.8333, 0.5, 0.1681], ["Ga", 0.0, 0.8333, 0.1681], ["Ga", 1.0, 0.3333, 0.1681], ["N", 0.0, 0.5, 0.1819], ["N", 0.1667, 0.8333, 0.1819], ["N", 0.0, 0.0, 0.1819], ["N", 0.1667, 0.3333, 0.1819], ["N", 0.3333, 0.6667, 0.1819], ["N", 0.3333, 0.1667, 0.1819], ["N", 0.5, 0.5, 0.1819], ["N", 0.6667, 0.8333, 0.1819], ["N", 0.5, 0.0, 0.1819], ["N", 0.6667, 0.3333, 0.1819], ["N", 0.8333, 0.6667, 0.1819], ["N", 0.8333, 0.1667, 0.1819], ["Ga", 0.0, 0.5, 0.2241], ["Ga", 0.1667, 0.8333, 0.2241], ["Ga", 0.0, 0.0, 0.2241], ["Ga", 0.1667, 0.3333, 0.2241], ["Ga", 0.3333, 0.6667, 0.2241], ["Ga", 0.3333, 0.1667, 0.2241], ["Ga", 0.5, 0.5, 0.2241], ["Ga", 0.6667, 0.8333, 0.2241], ["Ga", 0.5, 0.0, 0.2241], ["Ga", 0.6667, 0.3333, 0.2241], ["Ga", 0.8333, 0.6667, 0.2241], ["Ga", 0.8333, 0.1667, 0.2241], ["N", 0.1667, 0.6667, 0.2379], ["N", 0.3333, 1.0, 0.2379], ["N", 0.1667, 0.1667, 0.2379], ["N", 0.3333, 0.5, 0.2379], ["N", 0.5, 0.8333, 0.2379], ["N", 0.5, 0.3333, 0.2379], ["N", 0.6667, 0.6667, 0.2379], ["N", 0.8333, 1.0, 0.2379], ["N", 0.6667, 0.1667, 0.2379], ["N", 0.8333, 0.5, 0.2379], ["N", 0.0, 0.8333, 0.2379], ["N", 1.0, 0.3333, 0.2379], ["H", 0.3333, 1.0, 0.2599], ["H", 0.1667, 0.1667, 0.2599], ["H", 0.3333, 0.5, 0.2599], ["H", 0.5, 0.8333, 0.2599], ["H", 0.6667, 0.6667, 0.2599], ["H", 0.6667, 0.1667, 0.2599], ["H", 0.8333, 0.5, 0.2599], ["H", 0.0, 0.8333, 0.2599], ["H", 1.0, 0.3333, 0.2599], ["N", 0.1233, 0.5677, 0.7505], ["Al", 0.8236, 0.6442, 0.6874], ["O", 0.6973, 0.8113, 0.8512], ["Al", 0.8307, 0.326, 0.9438], ["O", 0.5859, 0.3029, 0.7457], ["N", 0.1935, 0.8613, 0.8528], ["Al", 0.8551, 0.1747, 0.8853], ["Al", 0.4778, 0.5028, 0.7123], ["O", 0.0392, 0.993, 0.7493], ["O", 0.4333, 0.3333, 0.6968], ["O", 0.4935, 0.316, 0.9129], ["O", 0.7595, 0.1907, 0.8525], ["N", 0.1737, 0.221, 0.7922], ["Ga", 0.138, 0.1233, 0.8856], ["N", 0.8478, 0.5951, 0.757], ["N", 0.4968, 0.9932, 0.646], ["N", 0.3014, 0.4971, 0.7054], ["O", 0.7757, 0.2739, 0.6837], ["O", 0.1966, 0.8418, 0.6431], ["Al", 0.6346, 0.1655, 0.6616], ["Al", 0.3437, 0.8326, 0.9459], ["Ga", 0.5057, 0.9373, 0.8854], ["O", 0.4887, 0.7043, 0.8907], ["N", 0.3348, 0.8247, 0.907], ["Al", 0.8524, 0.2014, 0.7073], ["O", 0.6195, 0.7968, 0.7973], ["O", 0.0263, 0.3326, 0.8098], ["O", 0.5796, 0.0878, 0.7733], ["O", 0.9408, 0.8186, 0.8584], ["N", 0.5598, 0.7034, 0.6937], ["Al", 0.6697, 0.8146, 0.8901], ["O", 0.3098, 0.2143, 0.7432], ["Al", 0.1021, 0.0289, 0.786], ["Al", 0.8558, 0.5431, 0.7943], ["N", 0.8641, 0.6986, 0.9605], ["N", 0.3154, 0.1519, 0.6451], ["Al", 0.729, 0.4589, 0.7313], ["O", 0.5122, 0.1095, 0.8836], ["O", 0.2055, 0.9849, 0.6889], ["N", 0.7662, 0.3396, 0.8002], ["O", 0.8812, 0.3285, 0.9069], ["O", 0.913, 0.486, 0.8562], ["N", 0.2975, 0.7779, 0.6919], ["Al", 0.4419, 0.1929, 0.7212], ["O", 0.0117, 0.3082, 0.8623], ["O", 0.8147, 0.8229, 0.9096], ["Al", 0.8822, 0.7261, 0.8912], ["Al", 0.3132, 0.6572, 0.8906], ["Al", 0.1582, 0.4985, 0.9473], ["Ga", 0.1498, 0.4468, 0.7301], ["Al", 0.8144, 0.7706, 0.8308], ["N", 0.9294, 0.9028, 0.8043], ["Al", 0.1932, 0.8565, 0.8928], ["O", 0.3198, 0.4004, 0.8363], ["N", 0.6588, 0.8362, 0.6438], ["Al", 0.8916, 0.3364, 0.831], ["O", 0.7826, 0.6589, 0.6508], ["Al", 0.558, 0.7056, 0.7617], ["O", 0.1768, 0.3381, 0.6441], ["Al", 0.3924, 0.6978, 0.7105], ["Al", 0.6185, 0.6628, 0.6583], ["O", 0.7299, 0.5831, 0.8817], ["Ga", 0.1763, 0.6748, 0.7829], ["Al", 0.5886, 0.167, 0.8491], ["N", 0.023, 0.0167, 0.9582], ["N", 0.9906, 0.4926, 0.9582], ["Al", 0.5135, 0.3336, 0.9483], ["Al", 0.1813, 0.3582, 0.68], ["N", 0.7982, 0.0239, 0.6971], ["Al", 0.5652, 0.2378, 0.789], ["Al", 0.4008, 0.1699, 0.8938], ["O", 0.3504, 0.1701, 0.9625], ["O", 0.5912, 0.3359, 0.8496], ["O", 0.0067, 0.1558, 0.9062], ["O", 0.8436, 0.2855, 0.7384], ["Al", 0.9141, 0.7977, 0.7422], ["O", 0.3728, 0.005, 0.7357], ["Al", 0.7995, 0.9177, 0.7821], ["Al", 0.4968, 0.8328, 0.6578], ["Ga", 0.7682, 0.2101, 0.7721], ["N", 0.4644, 0.7838, 0.745], ["O", 0.5112, 0.4745, 0.963], ["Al", 0.7455, 0.4919, 0.8543], ["Al", 0.2347, 0.8807, 0.7139], ["O", 0.0373, 0.5383, 0.6481], ["Al", 0.8527, 0.8454, 0.9469], ["O", 0.7692, 0.5946, 0.8219], ["O", 0.1359, 0.1858, 0.6931], ["Al", 0.1475, 0.0798, 0.6659], ["N", 0.2174, 0.0309, 0.9078], ["Al", 0.1379, 0.1505, 0.7299], ["O", 0.6739, 0.323, 0.9593], ["Al", 0.3386, 0.9388, 0.8237], ["Al", 0.7321, 0.8484, 0.7119], ["Al", 0.3449, 0.0085, 0.6618], ["O", 0.1807, 0.5997, 0.8632], ["O", 0.0262, 0.3596, 0.6941], ["O", 0.4898, 0.1438, 0.6866], ["N", 0.4801, 0.9077, 0.8448], ["Al", 0.9983, 0.6093, 0.7355], ["O", 0.8745, 0.8058, 0.7035], ["Al", 0.0876, 0.9425, 0.837], ["Al", 0.0048, 0.1697, 0.9445], ["O", 0.0722, 0.0999, 0.8484], ["Al", 0.9296, 0.4343, 0.6777], ["O", 0.0838, 0.7935, 0.7352], ["O", 0.4623, 0.5118, 0.7545], ["O", 0.3224, 0.1987, 0.8642], ["O", 0.179, 0.5078, 0.9104], ["Al", 0.3536, 0.3338, 0.7733], ["N", 0.8346, 0.1646, 0.957], ["O", 0.7944, 0.1394, 0.6422], ["O", 0.8496, 0.098, 0.7806], ["N", 0.0252, 0.7042, 0.9046], ["O", 0.4707, 0.3279, 0.7981], ["O", 0.6229, 0.3074, 0.6437], ["O", 0.3438, 0.685, 0.6422], ["Al", 0.5728, 0.8305, 0.8311], ["O", 0.0756, 0.2632, 0.7428], ["O", 0.1401, 0.3358, 0.96], ["O", 0.6616, 0.5386, 0.7074], ["N", 0.0366, 0.6291, 0.8082], ["N", 0.6929, 0.9939, 0.9019], ["Al", 0.6812, 0.9975, 0.9426], ["O", 0.9835, 0.0132, 0.6463], ["O", 0.3344, 0.8434, 0.7905], ["O", 0.2991, 0.6629, 0.9612], ["Al", 0.1409, 0.2816, 0.8316], ["Al", 0.0279, 0.2367, 0.7796], ["O", 0.5041, 0.486, 0.6453], ["O", 0.7082, 0.865, 0.9601], ["Al", 0.473, 0.3112, 0.6607], ["Al", 0.4468, 0.9277, 0.7592], ["O", 0.5138, 0.962, 0.9591], ["Al", 0.1957, 0.0248, 0.947], ["Ga", 0.9741, 0.6451, 0.9419], ["O", 0.212, 0.8726, 0.9606], ["Al", 0.0348, 0.4556, 0.8838], ["Al", 0.0873, 0.6685, 0.8451], ["O", 0.4747, 0.1187, 0.8195], ["N", 0.7463, 0.8076, 0.75], ["Al", 0.4232, 0.32, 0.8366], ["Al", 0.8177, 0.0053, 0.6583], ["O", 0.2066, 0.988, 0.8069], ["Al", 0.202, 0.6974, 0.6583], ["N", 0.9004, 0.5443, 0.7016]]}, "structure_after_r2scan": {"lattice_angstrom": [[9.567, 5.524, 0.0], [-9.567, 5.524, 0.0], [0.0, 0.0, 46.351]], "sites_fractional": [["Ga", 0.001, 0.5016, 0.6066], ["Ga", 0.1679, 0.8352, 0.6036], ["Ga", 0.9964, 0.0014, 0.605], ["Ga", 0.1647, 0.3325, 0.6058], ["Ga", 0.3349, 0.6665, 0.6026], ["Ga", 0.3258, 0.1616, 0.6048], ["Ga", 0.4936, 0.4934, 0.6046], ["Ga", 0.6657, 0.8351, 0.6027], ["Ga", 0.4981, 0.9965, 0.6057], ["Ga", 0.6576, 0.3291, 0.6044], ["Ga", 0.8249, 0.6647, 0.609], ["Ga", 0.8278, 0.1655, 0.6034], ["N", 0.1641, 0.6646, 0.5911], ["N", 0.3332, 0.9994, 0.5903], ["N", 0.1614, 0.1653, 0.5908], ["N", 0.3313, 0.4981, 0.5909], ["N", 0.4985, 0.8334, 0.5895], ["N", 0.4934, 0.3299, 0.5905], ["N", 0.6632, 0.6622, 0.5916], ["N", 0.8337, 0.0013, 0.5898], ["N", 0.6616, 0.1662, 0.5904], ["N", 0.831, 0.5005, 0.5944], ["N", 0.994, 0.8298, 0.5936], ["N", 0.9977, 0.3353, 0.5922], ["Ga", 0.1661, 0.6662, 0.5491], ["Ga", 0.3343, 0.0006, 0.549], ["Ga", 0.1662, 0.1666, 0.5493], ["Ga", 0.3333, 0.4994, 0.5491], ["Ga", 0.5, 0.8342, 0.5484], ["Ga", 0.4988, 0.3327, 0.549], ["Ga", 0.6665, 0.6656, 0.5496], ["Ga", 0.834, 0.0004, 0.5486], ["Ga", 0.6654, 0.1661, 0.549], ["Ga", 0.8333, 0.5007, 0.5505], ["Ga", 0.9984, 0.8326, 0.5502], ["Ga", 0.0002, 0.334, 0.5498], ["N", 0.0, 0.5, 0.5355], ["N", 0.1667, 0.8333, 0.5355], ["N", 0.0, 0.0, 0.5355], ["N", 0.1667, 0.3333, 0.5355], ["N", 0.3333, 0.6667, 0.5355], ["N", 0.3333, 0.1667, 0.5355], ["N", 0.5, 0.5, 0.5355], ["N", 0.6667, 0.8333, 0.5355], ["N", 0.5, 0.0, 0.5355], ["N", 0.6667, 0.3333, 0.5355], ["N", 0.8333, 0.6667, 0.5355], ["N", 0.8333, 0.1667, 0.5355], ["Ga", 0.0, 0.5, 0.4933], ["Ga", 0.1667, 0.8333, 0.4933], ["Ga", 0.0, 0.0, 0.4933], ["Ga", 0.1667, 0.3333, 0.4933], ["Ga", 0.3333, 0.6667, 0.4933], ["Ga", 0.3333, 0.1667, 0.4933], ["Ga", 0.5, 0.5, 0.4933], ["Ga", 0.6667, 0.8333, 0.4933], ["Ga", 0.5, 0.0, 0.4933], ["Ga", 0.6667, 0.3333, 0.4933], ["Ga", 0.8333, 0.6667, 0.4933], ["Ga", 0.8333, 0.1667, 0.4933], ["N", 0.1667, 0.6667, 0.4795], ["N", 0.3333, 1.0, 0.4795], ["N", 0.1667, 0.1667, 0.4795], ["N", 0.3333, 0.5, 0.4795], ["N", 0.5, 0.8333, 0.4795], ["N", 0.5, 0.3333, 0.4795], ["N", 0.6667, 0.6667, 0.4795], ["N", 0.8333, 1.0, 0.4795], ["N", 0.6667, 0.1667, 0.4795], ["N", 0.8333, 0.5, 0.4795], ["N", 0.0, 0.8333, 0.4795], ["N", 1.0, 0.3333, 0.4795], ["Ga", 0.1667, 0.6667, 0.4372], ["Ga", 0.3333, 1.0, 0.4372], ["Ga", 0.1667, 0.1667, 0.4372], ["Ga", 0.3333, 0.5, 0.4372], ["Ga", 0.5, 0.8333, 0.4372], ["Ga", 0.5, 0.3333, 0.4372], ["Ga", 0.6667, 0.6667, 0.4372], ["Ga", 0.8333, 1.0, 0.4372], ["Ga", 0.6667, 0.1667, 0.4372], ["Ga", 0.8333, 0.5, 0.4372], ["Ga", 0.0, 0.8333, 0.4372], ["Ga", 1.0, 0.3333, 0.4372], ["N", 0.0, 0.5, 0.4234], ["N", 0.1667, 0.8333, 0.4234], ["N", 0.0, 0.0, 0.4234], ["N", 0.1667, 0.3333, 0.4234], ["N", 0.3333, 0.6667, 0.4234], ["N", 0.3333, 0.1667, 0.4234], ["N", 0.5, 0.5, 0.4234], ["N", 0.6667, 0.8333, 0.4234], ["N", 0.5, 0.0, 0.4234], ["N", 0.6667, 0.3333, 0.4234], ["N", 0.8333, 0.6667, 0.4234], ["N", 0.8333, 0.1667, 0.4234], ["Ga", 0.0, 0.5, 0.3812], ["Ga", 0.1667, 0.8333, 0.3812], ["Ga", 0.0, 0.0, 0.3812], ["Ga", 0.1667, 0.3333, 0.3812], ["Ga", 0.3333, 0.6667, 0.3812], ["Ga", 0.3333, 0.1667, 0.3812], ["Ga", 0.5, 0.5, 0.3812], ["Ga", 0.6667, 0.8333, 0.3812], ["Ga", 0.5, 0.0, 0.3812], ["Ga", 0.6667, 0.3333, 0.3812], ["Ga", 0.8333, 0.6667, 0.3812], ["Ga", 0.8333, 0.1667, 0.3812], ["N", 0.1667, 0.6667, 0.3674], ["N", 0.3333, 1.0, 0.3674], ["N", 0.1667, 0.1667, 0.3674], ["N", 0.3333, 0.5, 0.3674], ["N", 0.5, 0.8333, 0.3674], ["N", 0.5, 0.3333, 0.3674], ["N", 0.6667, 0.6667, 0.3674], ["N", 0.8333, 1.0, 0.3674], ["N", 0.6667, 0.1667, 0.3674], ["N", 0.8333, 0.5, 0.3674], ["N", 0.0, 0.8333, 0.3674], ["N", 1.0, 0.3333, 0.3674], ["H", 0.3333, 1.0, 0.3454], ["H", 0.1667, 0.1667, 0.3454], ["H", 0.3333, 0.5, 0.3454], ["H", 0.5, 0.8333, 0.3454], ["H", 0.6667, 0.6667, 0.3454], ["H", 0.6667, 0.1667, 0.3454], ["H", 0.8333, 0.5, 0.3454], ["H", 0.0, 0.8333, 0.3454], ["H", 1.0, 0.3333, 0.3454], ["Ga", 0.9973, 0.5003, 0.9999], ["Ga", 0.1701, 0.8371, 0.0015], ["Ga", 0.0054, 0.0027, 0.9998], ["Ga", 0.1675, 0.3337, 0.0006], ["Ga", 0.3326, 0.666, 0.0013], ["Ga", 0.34, 0.1704, 0.0025], ["Ga", 0.5049, 0.5007, 0.0001], ["Ga", 0.6718, 0.8348, 0.0004], ["Ga", 0.505, 0.9997, 0.9999], ["Ga", 0.6715, 0.3341, 0.0009], ["Ga", 0.8354, 0.6682, 0.9997], ["Ga", 0.8361, 0.166, 0.9989], ["N", 0.1658, 0.6677, 0.0141], ["N", 0.3403, 0.0013, 0.0144], ["N", 0.1712, 0.1703, 0.0142], ["N", 0.3346, 0.5004, 0.0134], ["N", 0.5022, 0.8316, 0.0135], ["N", 0.5063, 0.3337, 0.0152], ["N", 0.6691, 0.6694, 0.0142], ["N", 0.8381, 0.0023, 0.0142], ["N", 0.6694, 0.1651, 0.0135], ["N", 0.834, 0.5012, 0.0144], ["N", 0.0059, 0.8381, 0.0147], ["N", 0.0004, 0.3341, 0.014], ["Ga", 0.1658, 0.6665, 0.0562], ["Ga", 0.3345, 0.0001, 0.0564], ["Ga", 0.1666, 0.1669, 0.0562], ["Ga", 0.3336, 0.4997, 0.0559], ["Ga", 0.5007, 0.8332, 0.056], ["Ga", 0.5013, 0.3337, 0.0566], ["Ga", 0.6673, 0.6672, 0.0559], ["Ga", 0.8343, 0.0007, 0.0559], ["Ga", 0.6672, 0.1665, 0.0558], ["Ga", 0.8334, 0.5005, 0.0561], ["Ga", 0.0005, 0.8341, 0.0562], ["Ga", 0.9995, 0.3333, 0.0559], ["N", 0.0, 0.5, 0.0698], ["N", 0.1667, 0.8333, 0.0698], ["N", 0.0, 0.0, 0.0698], ["N", 0.1667, 0.3333, 0.0698], ["N", 0.3333, 0.6667, 0.0698], ["N", 0.3333, 0.1667, 0.0698], ["N", 0.5, 0.5, 0.0698], ["N", 0.6667, 0.8333, 0.0698], ["N", 0.5, 0.0, 0.0698], ["N", 0.6667, 0.3333, 0.0698], ["N", 0.8333, 0.6667, 0.0698], ["N", 0.8333, 0.1667, 0.0698], ["Ga", 0.0, 0.5, 0.1121], ["Ga", 0.1667, 0.8333, 0.1121], ["Ga", 0.0, 0.0, 0.1121], ["Ga", 0.1667, 0.3333, 0.1121], ["Ga", 0.3333, 0.6667, 0.1121], ["Ga", 0.3333, 0.1667, 0.1121], ["Ga", 0.5, 0.5, 0.1121], ["Ga", 0.6667, 0.8333, 0.1121], ["Ga", 0.5, 0.0, 0.1121], ["Ga", 0.6667, 0.3333, 0.1121], ["Ga", 0.8333, 0.6667, 0.1121], ["Ga", 0.8333, 0.1667, 0.1121], ["N", 0.1667, 0.6667, 0.1259], ["N", 0.3333, 1.0, 0.1259], ["N", 0.1667, 0.1667, 0.1259], ["N", 0.3333, 0.5, 0.1259], ["N", 0.5, 0.8333, 0.1259], ["N", 0.5, 0.3333, 0.1259], ["N", 0.6667, 0.6667, 0.1259], ["N", 0.8333, 1.0, 0.1259], ["N", 0.6667, 0.1667, 0.1259], ["N", 0.8333, 0.5, 0.1259], ["N", 0.0, 0.8333, 0.1259], ["N", 1.0, 0.3333, 0.1259], ["Ga", 0.1667, 0.6667, 0.1681], ["Ga", 0.3333, 1.0, 0.1681], ["Ga", 0.1667, 0.1667, 0.1681], ["Ga", 0.3333, 0.5, 0.1681], ["Ga", 0.5, 0.8333, 0.1681], ["Ga", 0.5, 0.3333, 0.1681], ["Ga", 0.6667, 0.6667, 0.1681], ["Ga", 0.8333, 1.0, 0.1681], ["Ga", 0.6667, 0.1667, 0.1681], ["Ga", 0.8333, 0.5, 0.1681], ["Ga", 0.0, 0.8333, 0.1681], ["Ga", 1.0, 0.3333, 0.1681], ["N", 0.0, 0.5, 0.1819], ["N", 0.1667, 0.8333, 0.1819], ["N", 0.0, 0.0, 0.1819], ["N", 0.1667, 0.3333, 0.1819], ["N", 0.3333, 0.6667, 0.1819], ["N", 0.3333, 0.1667, 0.1819], ["N", 0.5, 0.5, 0.1819], ["N", 0.6667, 0.8333, 0.1819], ["N", 0.5, 0.0, 0.1819], ["N", 0.6667, 0.3333, 0.1819], ["N", 0.8333, 0.6667, 0.1819], ["N", 0.8333, 0.1667, 0.1819], ["Ga", 0.0, 0.5, 0.2241], ["Ga", 0.1667, 0.8333, 0.2241], ["Ga", 0.0, 0.0, 0.2241], ["Ga", 0.1667, 0.3333, 0.2241], ["Ga", 0.3333, 0.6667, 0.2241], ["Ga", 0.3333, 0.1667, 0.2241], ["Ga", 0.5, 0.5, 0.2241], ["Ga", 0.6667, 0.8333, 0.2241], ["Ga", 0.5, 0.0, 0.2241], ["Ga", 0.6667, 0.3333, 0.2241], ["Ga", 0.8333, 0.6667, 0.2241], ["Ga", 0.8333, 0.1667, 0.2241], ["N", 0.1667, 0.6667, 0.2379], ["N", 0.3333, 1.0, 0.2379], ["N", 0.1667, 0.1667, 0.2379], ["N", 0.3333, 0.5, 0.2379], ["N", 0.5, 0.8333, 0.2379], ["N", 0.5, 0.3333, 0.2379], ["N", 0.6667, 0.6667, 0.2379], ["N", 0.8333, 1.0, 0.2379], ["N", 0.6667, 0.1667, 0.2379], ["N", 0.8333, 0.5, 0.2379], ["N", 0.0, 0.8333, 0.2379], ["N", 1.0, 0.3333, 0.2379], ["H", 0.3333, 1.0, 0.2599], ["H", 0.1667, 0.1667, 0.2599], ["H", 0.3333, 0.5, 0.2599], ["H", 0.5, 0.8333, 0.2599], ["H", 0.6667, 0.6667, 0.2599], ["H", 0.6667, 0.1667, 0.2599], ["H", 0.8333, 0.5, 0.2599], ["H", 0.0, 0.8333, 0.2599], ["H", 1.0, 0.3333, 0.2599], ["N", 0.1119, 0.5621, 0.7505], ["Al", 0.8188, 0.6433, 0.6873], ["O", 0.6858, 0.8024, 0.8516], ["Al", 0.8282, 0.3256, 0.9436], ["O", 0.5785, 0.3011, 0.7449], ["N", 0.1844, 0.8581, 0.8525], ["Al", 0.8482, 0.1718, 0.8849], ["Al", 0.4637, 0.4907, 0.7132], ["O", 0.0294, 0.9885, 0.749], ["O", 0.4265, 0.3267, 0.6968], ["O", 0.5011, 0.3136, 0.9131], ["O", 0.7505, 0.1886, 0.8528], ["N", 0.1627, 0.2149, 0.7915], ["Ga", 0.1337, 0.1242, 0.885], ["N", 0.8349, 0.5917, 0.7569], ["N", 0.4963, 0.986, 0.647], ["N", 0.2959, 0.4936, 0.7055], ["O", 0.7719, 0.2698, 0.6838], ["O", 0.1961, 0.8389, 0.6428], ["Al", 0.6312, 0.1599, 0.6623], ["Al", 0.3399, 0.8317, 0.9454], ["Ga", 0.499, 0.9353, 0.8843], ["O", 0.4819, 0.6968, 0.8926], ["N", 0.3293, 0.8238, 0.9067], ["Al", 0.8497, 0.1993, 0.7077], ["O", 0.6094, 0.786, 0.7977], ["O", 0.0138, 0.3243, 0.809], ["O", 0.5686, 0.0844, 0.773], ["O", 0.9319, 0.8161, 0.8582], ["N", 0.5491, 0.7168, 0.6912], ["Al", 0.6617, 0.8101, 0.8904], ["O", 0.3013, 0.2087, 0.7429], ["Al", 0.093, 0.0229, 0.7856], ["Al", 0.8447, 0.5379, 0.7942], ["N", 0.8594, 0.6972, 0.9606], ["N", 0.3132, 0.1466, 0.6451], ["Al", 0.7166, 0.4592, 0.7307], ["O", 0.4994, 0.1039, 0.8817], ["O", 0.2005, 0.9805, 0.6887], ["N", 0.7552, 0.3341, 0.8006], ["O", 0.8767, 0.3264, 0.9068], ["O", 0.9047, 0.4823, 0.8562], ["N", 0.282, 0.7696, 0.6928], ["Al", 0.4339, 0.1857, 0.7215], ["O", 0.0036, 0.3043, 0.8617], ["O", 0.8095, 0.823, 0.9096], ["Al", 0.8767, 0.7263, 0.8912], ["Al", 0.3086, 0.6567, 0.89], ["Al", 0.1557, 0.498, 0.9468], ["Ga", 0.1427, 0.4438, 0.7302], ["Al", 0.8049, 0.767, 0.8308], ["N", 0.9205, 0.8961, 0.804], ["Al", 0.1883, 0.8567, 0.8924], ["O", 0.3115, 0.4026, 0.8342], ["N", 0.6639, 0.8348, 0.6428], ["Al", 0.8844, 0.3329, 0.831], ["O", 0.7802, 0.6551, 0.6504], ["Al", 0.5476, 0.7005, 0.7619], ["O", 0.1756, 0.3384, 0.644], ["Al", 0.3824, 0.6947, 0.7108], ["Al", 0.6164, 0.6602, 0.6585], ["O", 0.7255, 0.5802, 0.8828], ["Ga", 0.1673, 0.6702, 0.7829], ["Al", 0.5861, 0.1778, 0.8492], ["N", 0.0207, 0.0162, 0.9579], ["N", 0.9882, 0.4918, 0.9581], ["Al", 0.5131, 0.3322, 0.9484], ["Al", 0.1757, 0.3551, 0.68], ["N", 0.7938, 0.0231, 0.6966], ["Al", 0.5551, 0.231, 0.7899], ["Al", 0.3968, 0.172, 0.8938], ["O", 0.3486, 0.1697, 0.9624], ["O", 0.583, 0.3396, 0.8495], ["O", 0.0017, 0.155, 0.9059], ["O", 0.838, 0.2788, 0.7389], ["Al", 0.9029, 0.7934, 0.7422], ["O", 0.3625, 0.9987, 0.7357], ["Al", 0.7893, 0.9105, 0.782], ["Al", 0.5032, 0.8259, 0.6595], ["Ga", 0.7577, 0.2045, 0.7724], ["N", 0.4532, 0.7775, 0.7454], ["O", 0.5086, 0.4725, 0.9628], ["Al", 0.7405, 0.4924, 0.8547], ["Al", 0.2227, 0.8735, 0.7143], ["O", 0.0321, 0.5362, 0.6483], ["Al", 0.8494, 0.8446, 0.9467], ["O", 0.76, 0.5911, 0.8221], ["O", 0.1316, 0.1828, 0.6926], ["Al", 0.1459, 0.0773, 0.6659], ["N", 0.214, 0.0323, 0.9074], ["Al", 0.1298, 0.1453, 0.7295], ["O", 0.6729, 0.3227, 0.9598], ["Al", 0.3315, 0.9319, 0.8242], ["Al", 0.7231, 0.8483, 0.7116], ["Al", 0.3419, 0.0011, 0.6625], ["O", 0.1722, 0.5968, 0.8631], ["O", 0.022, 0.3587, 0.694], ["O", 0.4851, 0.1392, 0.6868], ["N", 0.4582, 0.8819, 0.8451], ["Al", 0.9861, 0.6035, 0.736], ["O", 0.8643, 0.8029, 0.7032], ["Al", 0.0783, 0.9367, 0.8362], ["Al", 0.0021, 0.1691, 0.944], ["O", 0.0689, 0.0977, 0.8477], ["Al", 0.9232, 0.4322, 0.6782], ["O", 0.0705, 0.7875, 0.735], ["O", 0.4526, 0.5049, 0.7546], ["O", 0.3196, 0.214, 0.8659], ["O", 0.1735, 0.506, 0.9099], ["Al", 0.3423, 0.3258, 0.7733], ["N", 0.8318, 0.1635, 0.9568], ["O", 0.7949, 0.1381, 0.6419], ["O", 0.8379, 0.09, 0.7802], ["N", 0.0207, 0.7082, 0.9052], ["O", 0.4586, 0.3188, 0.7983], ["O", 0.6182, 0.3005, 0.6437], ["O", 0.3436, 0.6849, 0.6425], ["Al", 0.5566, 0.8128, 0.8313], ["O", 0.0676, 0.2581, 0.742], ["O", 0.1375, 0.3352, 0.9598], ["O", 0.6499, 0.5423, 0.7064], ["N", 0.0259, 0.6237, 0.8079], ["N", 0.686, 0.9921, 0.9015], ["Al", 0.677, 0.9962, 0.9422], ["O", 0.9835, 0.0122, 0.6459], ["O", 0.3248, 0.8389, 0.7905], ["O", 0.2955, 0.6624, 0.961], ["Al", 0.1328, 0.2768, 0.83], ["Al", 0.0158, 0.2294, 0.7786], ["O", 0.5035, 0.4827, 0.6454], ["O", 0.7061, 0.8657, 0.9601], ["Al", 0.4699, 0.3051, 0.6611], ["Al", 0.4365, 0.9221, 0.7594], ["O", 0.5102, 0.961, 0.959], ["Al", 0.1935, 0.0247, 0.9466], ["Ga", 0.9713, 0.6451, 0.942], ["O", 0.2095, 0.8726, 0.9606], ["Al", 0.0298, 0.4515, 0.8833], ["Al", 0.0803, 0.6657, 0.8446], ["O", 0.4697, 0.1115, 0.8205], ["N", 0.7346, 0.803, 0.7495], ["Al", 0.4157, 0.3244, 0.8367], ["Al", 0.818, 0.0044, 0.6581], ["O", 0.1996, 0.9853, 0.8064], ["Al", 0.1997, 0.6943, 0.6585], ["N", 0.8865, 0.5377, 0.7021]]}, "definitions": "The barrier for holes is the channel's valence edge less the insulator's, and that for electrons is the insulator's conduction edge less the channel's. By our own rule, the glass's valence edge passes over one filled level for every 20 anions, which in oxides usually puts it 0.2 to 0.7 eV under the highest, and with nitrogen can put it further. Its conduction edge passes over up to as many empty levels that are spread over fewer than ten atoms.", "run_times": ["r²SCAN and HSE06 on the channel's crystal (4 atoms): 11 s on 16 vCPUs (Intel Xeon).", "melt, quench and vibrations of the glass with PET-MAD, 6 runs (129 atoms): 2,273 to 2,385 s each on 4 vCPUs (AMD EPYC).", "r²SCAN relaxation of the glass in the DFT code, 6 runs (129 atoms): 110 to 417 s each on 16 vCPUs (AMD EPYC, Intel Xeon).", "levels of the glass in the DFT code, once with HSE06 and twice with dielectric-dependent PBE0, 6 runs (129 atoms): 195 to 565 s each on 16 vCPUs (Intel Xeon).", "melt and quench of the insulator on the channel with PET-MAD, 10 runs (314 atoms): 904 to 1,890 s each on 16 vCPUs (AMD EPYC, Intel Xeon).", "r²SCAN relaxation of the stack in the DFT code, 10 runs (404 atoms): 297 to 702 s each on 16 vCPUs (AMD EPYC, Intel Xeon)."]}